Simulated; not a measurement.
{"formula": "InSiP3", "space_group": "Pnma", "property": "point defect", "of": {"defect": "interstitial H"}, "method": {"name": "DD-RSH-CAM supercell at one k-point, with the atoms held where r²SCAN left them after a search in PBEsol, and corrected for its size", "program": "VASP 6.6.1, with our DFT code for the band gap and the permittivities, and pydefect 0.10.1 for the correction", "known_error": "Hydrogen's levels were 0.13 eV from measured ones on average in eight semiconductors."}, "notes": ["Charges from +1 to −1 were calculated, in a supercell of 80 atoms whose images lie 12.2 Å apart. There, at one mean-value k-point, away from Γ, VASP relaxed 14 defect structures with PBEsol, and then, with r²SCAN, the best at each charge that the defect held. A relaxation stops, often at its first step in the second functional, once it is predicted to gain under 4 meV more in the first or 8 meV in the second, and that gain is counted. One that runs out of steps may have up to 50 meV left. The size correction (after Kumagai and Oba) uses a static permittivity of 19 to 27 by axis.", "Only its likeliest places were calculated, so a lower one may have been missed. Only the nearest neighbours are listed, so longer bonds may be left out."], "caution": "The crystal's structure or ground state is in some doubt; see the notes after the results.", "values": {"host_band_gap_eV": 0.46, "stable_charges": [1, -1], "transition_levels": [{"charges": "+1/-1", "above_valence_band_eV": 0.33, "below_conduction_band_eV": 0.13}]}, "structure": {"cell": {"a": 6.124, "b": 10.182, "c": 6.58}, "sites": [["In", "4a", 0, 0, 0], ["Si", "4c", 0.0005, 0.25, 0.4199], ["P", "4c", 0.1296, 0.25, 0.1011], ["P", "8d", 0.0968, 0.0665, 0.5927]], "relaxed_in": "r²SCAN", "starting_structure": "a calculated one from the Alexandria database"}, "ground_state": {"method": "r²SCAN", "program": "our DFT code", "energy_above_hull_meV_per_atom": 19, "magnetic_order": "none"}, "notes_on_the_results": {"notes": ["VASP then ran DD-RSH-CAM on two of the defect's structures and on the perfect cell, with the atoms held. Those are the states that were stable in r²SCAN or might become so, and the hybrid hasn't tested any other charge. The valence-band top is the perfect cell's highest level, moved by r²SCAN's step from its k-point to the true top, and the gap of 0.5 eV is DD-RSH-CAM's by our DFT code. DD-RSH-CAM's share of exact exchange falls from 100% at short range to 8% at long range, which is the inverse of the crystal's electronic permittivity, and is half way between at 0.4 Å.", "As the Fermi level rises through the gap, the defect's charge goes from +1 to −1. (+1/−1) lies 0.33 eV above the valence-band top and 0.13 eV below the conduction-band bottom. It takes more than one electron at once (negative U), and there the charge 0 lies 0.12 eV higher by a hydrogen-like estimate.", "Counting from the valence-band top, the study from r²SCAN's energies, in HSE06's gap of 0.5 eV, has (+1/−1) at 0.31 eV. That puts (+1/−1) 0.19 eV below HSE06's conduction-band bottom.", "At a charge of +1, it has 1 P at 1.43 Å. At a charge of −1, it has 1 Si at 1.56 Å.", "The remaining notes are on the crystal's structure and ground state.", "In r²SCAN, a gap as narrow as this crystal's is often half the real one, or less."]}, "run_times": {"this_property": ["Our DFT code, r²SCAN DFPT permittivity and Born charges with their ground state (20 atoms, 90 k-points, 360-point k-mesh for the density and further k-points of its own for the field's response): 69 s on 16 vCPUs (AMD EPYC).", "Our DFT code, RPA@r²SCAN dielectric matrix at one q-point with its ground state (20 atoms, 2 k-points, 1,712 empty bands, 150 eV screening cutoff): 46 s on 16 vCPUs (AMD EPYC).", "Our DFT code, DD-RSH-CAM single point (20 atoms, 54 k-points): 37 s on 32 vCPUs (AMD EPYC).", "Our DFT code, DD-RSH-CAM's screened stand-in single point with band energies, 3 runs (20 atoms, 54 k-points): from 90 s (bands at 2 k-points) to 3.2 min (bands at 14 k-points) on 32 vCPUs, summing to 7.7 min.", "Our DFT code, r²SCAN single point (20 atoms, 24 k-points): 14 s on 4 vCPUs (Intel Xeon).", "Our DFT code, HSE06 single point with band energies, 3 runs (20 atoms, 54 k-points): from 1.9 min (bands at 2 k-points) to 6.5 min (bands at 14 k-points) on 32 vCPUs (Intel Xeon), summing to 13 min.", "Our DFT code, r²SCAN single point with band energies (20 atoms, 75 k-points, bands at 4 k-points): 19 s on 4 vCPUs (Intel Xeon).", "Our DFT code, r²SCAN DFPT Γ-point phonons, permittivity and Born charges with their ground state (20 atoms, 90 k-points, 360-point k-mesh for the density and further k-points of its own for the field's response): 3.6 min on 16 vCPUs (Intel Xeon).", "pydefect, finite-size charge corrections, 16 runs: 2 to 3 s each on 4 vCPUs (AMD EPYC), summing to 34 s.", "Its runs, timed or not, include those on the perfect crystal, and the semilocal search for the defect's structures."]}}